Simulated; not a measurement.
{"formula": "SrB2S4", "space_group": "I4/m", "property": "Bader charges", "method": {"name": "r²SCAN, with Bader's analysis of the density", "program": "our DFT code", "known_error": "In our tests on over 100 crystals, our DFT code's and VASP's mean charges of an element differed by 0.01 e in the median, and by about 0.3 e at most, in perchlorates, where our DFT code's match a calculation with all the electrons."}, "notes": ["A Bader charge is not an oxidation state: in a salt it's usually smaller, and in an alloy it also counts how the atoms share the space.", "Our own script averages the atoms' charges, and gives any maximum of the density on a bond between two like atoms of a non-metal or metalloid to those atoms.", "The remaining notes are on the crystal's structure and ground state.", "The gap in r²SCAN is typically 20 to 30% too narrow, by our tests."], "structure": {"cell": {"a": 7.329, "c": 5.105}, "sites": [["Sr", "2a", 0, 0, 0], ["B", "4d", 0, 0.5, 0.25], ["S", "8h", 0.158, 0.3805, 0]], "relaxed_in": "r²SCAN", "starting_structure": "a calculated one from the Alexandria database"}, "values": {"mean_charges_e": {"Sr": 1.63, "B": 1.64, "S": -1.23}, "mean_basin_volumes_Å3": {"Sr": 20.6, "B": 3.7, "S": 27.3}}, "ground_state": {"method": "r²SCAN", "program": "our DFT code", "energy_above_hull_meV_per_atom": 62, "magnetic_order": "none"}, "notes_on_the_results": {"notes": ["The remaining notes are on the crystal's structure and ground state.", "The crystal lies 62 meV per atom above another structure of this formula, a measured one (COD 4027828) in space group P2_1/c."]}, "run_times": {"this_property": ["Our DFT code, r²SCAN single point with Bader charges (7 atoms, 320 k-points): 14 s on 4 vCPUs (Intel Xeon)."]}}